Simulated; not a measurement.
{"formula": "KLuBeSe3", "space_group": "Cmcm", "property": "relaxed structure and formation energy", "method": {"name": "r²SCAN+rVV10", "program": "dft"}, "notes": ["A learned potential took the relaxation's first steps, and DFT finished it. No distortion of lower symmetry was looked for, except any that an order of spins or orbitals brings, so the crystal may be unstable against one.", "The hull is built from a list of measured and predicted phases of these elements, in the same method. Most of those were relaxed by a learned potential and then loosely by DFT, which in a few left the potential's cell as it was.", "A label such as Se1 counts that element's sites, in the structure's order.", "The formation energy is relative to bcc K, hcp Lu (ferromagnetic in r²SCAN+rVV10, unlike the real metal; the moments lower that metal by about 25 meV per Lu atom), hcp Be and trigonal Se.", "Our list of phases has no other structure of this formula, so none was compared.", "The gap in r²SCAN+rVV10 is typically 20 to 30% too narrow, by our tests."], "values": {"formation_energy_eV_per_atom": -1.602, "energy_above_hull_meV_per_atom": 39, "cohesive_energy_eV_per_atom": 4.52, "band_gap_eV": 2.45, "gap_is_direct": false, "least_direct_gap_eV": 2.58, "density_g_per_cm3": 5.13, "volume_Å3_per_atom": 24.84, "magnetic_order": "none", "dimensions_of_bonding": 3, "is_polar": false, "nearest_neighbours_Å": {"Be–Se": 2.22, "Lu–Se": 2.77, "K–Se": 3.29}, "neighbours": {"K": "8 Se (2 at 3.29, 4 at 3.32 and 2 at 3.81 Å) and 2 Be at 3.70 Å [1 more Se at 4.54 Å]", "Lu": "6 Se at 2.77 Å [LuSe₆ octahedron, angles 86 to 94°]", "Be": "4 Se (2 at 2.22 and 2 at 2.42 Å) [BeSe₄ tetrahedron]", "Se1": "2 Be at 2.42 Å (109° apart), 2 Lu at 2.77 Å and 2 K at 3.29 Å", "Se2": "1 Be at 2.22 Å, 2 Lu at 2.77 Å and 3 K (2 at 3.32 and 1 at 3.81 Å)"}, "shortest_distances_of_other_pairs_Å": {"Lu–Be": 3.34, "K–K": 3.93, "Lu–Lu": 3.93, "Be–Be": 3.93}, "lowest_mixture_of_other_formulas": [{"formula": "KLuSe2", "space_group": "R-3m", "share_of_atoms": 0.667, "formation_energy_eV_per_atom": -1.99, "structure_is_by_analogy": true}, {"formula": "BeSe", "space_group": "F-43m", "share_of_atoms": 0.333, "formation_energy_eV_per_atom": -0.943, "structure_is_from": "the Materials Project"}], "energy_above_that_mixture_meV_per_atom": 39}, "structure": {"cell": {"a": 3.933, "b": 14.36, "c": 10.554}, "sites": [["K", "4c", 0, 0.2582, 0.25], ["Lu", "4a", 0, 0, 0], ["Be", "4c", 0, 0.5403, 0.25], ["Se", "4c", 0, 0.9423, 0.25], ["Se", "8f", 0, 0.375, 0.5736]], "relaxed_in": "r²SCAN+rVV10", "before_relaxation": {"source": "a calculated one from the Open Quantum Materials Database", "space_group": "Cmcm", "cell": {"a": 3.948, "b": 14.897, "c": 10.686}, "sites": [["K", "4c", 0, 0.2553, 0.25], ["Lu", "4a", 0, 0, 0], ["Be", "4c", 0, 0.5362, 0.25], ["Se", "4c", 0, 0.942, 0.25], ["Se", "8f", 0, 0.3798, 0.576]]}}, "notes_on_the_results": {"notes": ["Through its 6 Se, Lu shares edges with 2 Lu and 4 Be, and corners with 2 Lu (Lu–Se–Lu 145°). Through its 4 Se, Be shares edges with 4 Lu, and corners with 2 Be (Be–Se–Be 109°). That count leaves out K.", "No moments survive from a start with parallel spins.", "The band gap is indirect, from Γ to the zone-boundary point k = (0, 1, 0). The least direct gap lies at the zone-boundary point k = (0, 1, 0). Here k is in the reciprocal axes of the conventional cell."], "on_the_method": {"known_error": "On compounds with a large volume per atom in our tests, it missed measured formation enthalpies by 0.06 eV per atom and volumes by 1.7% on average. Its competing phases and elements may have used any of our builds. Put on one zero, their energies agreed within 0.13 meV per atom in nine of ten, but about one magnetic run in fifty ended in another state."}}, "run_times": {"relaxation_and_ground_state": ["The learned potential PET-MAD, first guess at the structure, which DFT may not use (12 atoms): 12 s on 4 vCPUs (AMD EPYC).", "r²SCAN+rVV10 single point, 2 runs (12 atoms): 24 s (48 k-points, spin-polarised) and 33 s (144 k-points) on 4 vCPUs (Intel Xeon).", "r²SCAN+rVV10 relaxation (12 atoms, 48 k-points, 5 steps): 16 s on 16 vCPUs (Intel Xeon).", "r²SCAN+rVV10 single point with band energies (12 atoms, 48 k-points, bands at 66 k-points): 10 s on 16 vCPUs (Intel Xeon).", "r²SCAN+rVV10 single point with band energies, 2 runs (12 atoms, 48 k-points): 18 s (bands at 7 k-points) and 23 s (bands at 22 k-points) on 4 vCPUs (Intel Xeon).", "Together these used 14 vCPU-minutes."]}}